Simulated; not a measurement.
{"series": "A free film of a compound in the phase polar orthorhombic (Pca2₁) with (001) faces, 6 layers of cations thick, in a 1×2 cell, at its crystal's own lattice, with 2 × (OH⁻ added on the polarisation's positive face and H⁺ added on its negative one) in the cell, doped with 1 × (1 Al for the host's cation and 1 F for O) in the cell", "what_changes": "the compound", "about": "These values are gathered from the members' own records, and the series may have further members that aren't given here. A pair of members is compared in the methods that have both. The methods disagree on it if two put it in opposite orders, each by more than any stated margin, and it's otherwise too close to tell if one is within that margin. Signs are counted likewise. A percentage is null where the mean size is within the margin. Agreement between methods doesn't show that they're right.", "quantities": [{"quantity": "the segregation energy from the middle to the top layer, in eV for each atom of the first-named dopant", "methods_and_checks": ["Single points, in VASP unless another code is named, on r²SCAN+rVV10 structures that the learned potential PET-MAD searched, at 0 K with static nuclei. One-shot HSE06 is HSE06's energy and levels on r²SCAN+rVV10's orbitals, without self-consistency. Each member is in the lowest form that was found to keep its phase and its dopants' depth, and their sites in those needn't be alike. r²SCAN+rVV10's segregation energies, against 4 estimated from annealed surfaces (Y in ZrO2 and Al2O3, Ca in MgO and Mg in Al2O3): 143% off on average (our mark is 50%), and 3 are too large in size; 4 of 4 have the right sign. This missed our marks. Their trends across dopants, and the solution energies, are unchecked. A search with twice the effort, from another seed, found a lower form, by over 0.05 eV a cell, in 3 of 35 of the dopants' depths that keep their phase. The largest gain was 1.05 eV a cell, or 70% of their mean solution energy."], "members": [{"member": "HfO2", "note": "Its record lists doubts. With the dopants in the middle, the bonds of a face's layer change by 0.61 Å, though the film passes our mark, so the values that count from it include that rearrangement. Its top is the polarisation's negative face.", "r²SCAN+rVV10": -1.308, "r²SCAN": -1.168, "PBEsol": -1.119, "LDA": -1.198, "one-shot HSE06": -1.195}, {"member": "ZrO2", "note": "Its record lists doubts. With the dopants in the middle, the bonds of a face's layer change by 0.61 Å, though the film passes our mark, so the values that count from it include that rearrangement. Its top is the polarisation's negative face.", "r²SCAN+rVV10": -1.194, "r²SCAN": -1.071, "PBEsol": -1.059, "LDA": -1.14, "one-shot HSE06": -1.139}], "agreement": {"margin": 0.03, "all methods": {"on_each_member's_sign": {"agree": 2, "disagree": 0}, "on_each_pair's_order": {"agree": 1, "disagree": 0}}, "r²SCAN against r²SCAN+rVV10": {"on_each_member's_sign": {"agree": 2, "disagree": 0}, "on_each_pair's_order": {"agree": 1, "disagree": 0}, "mean_difference": 0.132, "mean_absolute_difference_as_percent_of_the_mean_size": 10.5, "mean_absolute_difference_in_changes_between_members_as_percent_of_their_mean_size": 14.9}, "PBEsol against r²SCAN+rVV10": {"on_each_member's_sign": {"agree": 2, "disagree": 0}, "on_each_pair's_order": {"agree": 1, "disagree": 0}, "mean_difference": 0.162, "mean_absolute_difference_as_percent_of_the_mean_size": 12.9, "mean_absolute_difference_in_changes_between_members_as_percent_of_their_mean_size": 47.4}, "LDA against r²SCAN+rVV10": {"on_each_member's_sign": {"agree": 2, "disagree": 0}, "on_each_pair's_order": {"agree": 1, "disagree": 0}, "mean_difference": 0.082, "mean_absolute_difference_as_percent_of_the_mean_size": 6.6, "mean_absolute_difference_in_changes_between_members_as_percent_of_their_mean_size": 49.1}, "one-shot HSE06 against r²SCAN+rVV10": {"on_each_member's_sign": {"agree": 2, "disagree": 0}, "on_each_pair's_order": {"agree": 1, "disagree": 0}, "mean_difference": 0.084, "mean_absolute_difference_as_percent_of_the_mean_size": 6.7, "mean_absolute_difference_in_changes_between_members_as_percent_of_their_mean_size": 50.9}}}, {"quantity": "the segregation energy from the middle to the bottom layer, in eV for each atom of the first-named dopant", "methods_and_checks": ["Single points, in VASP unless another code is named, on r²SCAN+rVV10 structures that the learned potential PET-MAD searched, at 0 K with static nuclei. One-shot HSE06 is HSE06's energy and levels on r²SCAN+rVV10's orbitals, without self-consistency. Each member is in the lowest form that was found to keep its phase and its dopants' depth, and their sites in those needn't be alike. r²SCAN+rVV10's segregation energies, against 4 estimated from annealed surfaces (Y in ZrO2 and Al2O3, Ca in MgO and Mg in Al2O3): 143% off on average (our mark is 50%), and 3 are too large in size; 4 of 4 have the right sign. This missed our marks. Their trends across dopants, and the solution energies, are unchecked. A search with twice the effort, from another seed, found a lower form, by over 0.05 eV a cell, in 3 of 35 of the dopants' depths that keep their phase. The largest gain was 1.05 eV a cell, or 70% of their mean solution energy."], "members": [{"member": "HfO2", "note": "Its record lists doubts. With the dopants in the middle, the bonds of a face's layer change by 0.61 Å, though the film passes our mark, so the values that count from it include that rearrangement. Its top is the polarisation's negative face.", "r²SCAN+rVV10": -1.001, "r²SCAN": -0.859, "PBEsol": -0.744, "LDA": -0.847, "one-shot HSE06": -0.803}, {"member": "ZrO2", "note": "Its record lists doubts. With the dopants in the middle, the bonds of a face's layer change by 0.61 Å, though the film passes our mark, so the values that count from it include that rearrangement. Its top is the polarisation's negative face.", "r²SCAN+rVV10": -1.051, "r²SCAN": -0.919, "PBEsol": -0.799, "LDA": -0.925, "one-shot HSE06": -0.87}], "agreement": {"margin": 0.03, "all methods": {"on_each_member's_sign": {"agree": 2, "disagree": 0}, "on_each_pair's_order": {"agree": 1, "disagree": 0}}, "r²SCAN against r²SCAN+rVV10": {"on_each_member's_sign": {"agree": 2, "disagree": 0}, "on_each_pair's_order": {"agree": 1, "disagree": 0}, "mean_difference": 0.137, "mean_absolute_difference_as_percent_of_the_mean_size": 13.4, "mean_absolute_difference_in_changes_between_members_as_percent_of_their_mean_size": 20.0}, "PBEsol against r²SCAN+rVV10": {"on_each_member's_sign": {"agree": 2, "disagree": 0}, "on_each_pair's_order": {"agree": 1, "disagree": 0}, "mean_difference": 0.254, "mean_absolute_difference_as_percent_of_the_mean_size": 24.8, "mean_absolute_difference_in_changes_between_members_as_percent_of_their_mean_size": 10.0}, "LDA against r²SCAN+rVV10": {"on_each_member's_sign": {"agree": 2, "disagree": 0}, "on_each_pair's_order": {"agree": 1, "disagree": 0}, "mean_difference": 0.14, "mean_absolute_difference_as_percent_of_the_mean_size": 13.6, "mean_absolute_difference_in_changes_between_members_as_percent_of_their_mean_size": 56.0}, "one-shot HSE06 against r²SCAN+rVV10": {"on_each_member's_sign": {"agree": 2, "disagree": 0}, "on_each_pair's_order": {"agree": 1, "disagree": 0}, "mean_difference": 0.189, "mean_absolute_difference_as_percent_of_the_mean_size": 18.5, "mean_absolute_difference_in_changes_between_members_as_percent_of_their_mean_size": 34.0}}}, {"quantity": "the solution energy in the middle, against the dopants' and the host's own compounds and free HF and H2O at 0 K, in eV for each atom of the first-named dopant", "methods_and_checks": ["Single points, in VASP unless another code is named, on r²SCAN+rVV10 structures that the learned potential PET-MAD searched, at 0 K with static nuclei. One-shot HSE06 is HSE06's energy and levels on r²SCAN+rVV10's orbitals, without self-consistency. Each member is in the lowest form that was found to keep its phase and its dopants' depth, and their sites in those needn't be alike. r²SCAN+rVV10's segregation energies, against 4 estimated from annealed surfaces (Y in ZrO2 and Al2O3, Ca in MgO and Mg in Al2O3): 143% off on average (our mark is 50%), and 3 are too large in size; 4 of 4 have the right sign. This missed our marks. Their trends across dopants, and the solution energies, are unchecked. A search with twice the effort, from another seed, found a lower form, by over 0.05 eV a cell, in 3 of 35 of the dopants' depths that keep their phase. The largest gain was 1.05 eV a cell, or 70% of their mean solution energy."], "members": [{"member": "HfO2", "note": "Its record lists doubts. With the dopants in the middle, the bonds of a face's layer change by 0.61 Å, though the film passes our mark, so the values that count from it include that rearrangement. Its top is the polarisation's negative face.", "r²SCAN+rVV10": -0.352, "r²SCAN": -0.461, "PBEsol": -0.403, "LDA": -0.405, "one-shot HSE06": -0.356}, {"member": "ZrO2", "note": "Its record lists doubts. With the dopants in the middle, the bonds of a face's layer change by 0.61 Å, though the film passes our mark, so the values that count from it include that rearrangement. Its top is the polarisation's negative face.", "r²SCAN+rVV10": -0.21, "r²SCAN": -0.315, "PBEsol": -0.248, "LDA": -0.232, "one-shot HSE06": -0.21}], "agreement": {"margin": 0.03, "all methods": {"on_each_member's_sign": {"agree": 2, "disagree": 0}, "on_each_pair's_order": {"agree": 1, "disagree": 0}}, "r²SCAN against r²SCAN+rVV10": {"on_each_member's_sign": {"agree": 2, "disagree": 0}, "on_each_pair's_order": {"agree": 1, "disagree": 0}, "mean_difference": -0.107, "mean_absolute_difference_as_percent_of_the_mean_size": 38.1, "mean_absolute_difference_in_changes_between_members_as_percent_of_their_mean_size": 2.8}, "PBEsol against r²SCAN+rVV10": {"on_each_member's_sign": {"agree": 2, "disagree": 0}, "on_each_pair's_order": {"agree": 1, "disagree": 0}, "mean_difference": -0.0445, "mean_absolute_difference_as_percent_of_the_mean_size": 15.8, "mean_absolute_difference_in_changes_between_members_as_percent_of_their_mean_size": 9.2}, "LDA against r²SCAN+rVV10": {"on_each_member's_sign": {"agree": 2, "disagree": 0}, "on_each_pair's_order": {"agree": 1, "disagree": 0}, "mean_difference": -0.0375, "mean_absolute_difference_as_percent_of_the_mean_size": 13.3, "mean_absolute_difference_in_changes_between_members_as_percent_of_their_mean_size": 21.8}, "one-shot HSE06 against r²SCAN+rVV10": {"on_each_member's_sign": {"agree": 2, "disagree": 0}, "on_each_pair's_order": {"agree": 1, "disagree": 0}, "mean_difference": -0.002, "mean_absolute_difference_as_percent_of_the_mean_size": 0.7, "mean_absolute_difference_in_changes_between_members_as_percent_of_their_mean_size": 2.8}}}, {"quantity": "the solution energy in the top layer, against the dopants' and the host's own compounds and free HF and H2O at 0 K, in eV for each atom of the first-named dopant", "methods_and_checks": ["Single points, in VASP unless another code is named, on r²SCAN+rVV10 structures that the learned potential PET-MAD searched, at 0 K with static nuclei. One-shot HSE06 is HSE06's energy and levels on r²SCAN+rVV10's orbitals, without self-consistency. Each member is in the lowest form that was found to keep its phase and its dopants' depth, and their sites in those needn't be alike. r²SCAN+rVV10's segregation energies, against 4 estimated from annealed surfaces (Y in ZrO2 and Al2O3, Ca in MgO and Mg in Al2O3): 143% off on average (our mark is 50%), and 3 are too large in size; 4 of 4 have the right sign. This missed our marks. Their trends across dopants, and the solution energies, are unchecked. A search with twice the effort, from another seed, found a lower form, by over 0.05 eV a cell, in 3 of 35 of the dopants' depths that keep their phase. The largest gain was 1.05 eV a cell, or 70% of their mean solution energy."], "members": [{"member": "HfO2", "note": "Its record lists doubts. With the dopants in the middle, the bonds of a face's layer change by 0.61 Å, though the film passes our mark, so the values that count from it include that rearrangement. Its top is the polarisation's negative face.", "r²SCAN+rVV10": -1.66, "r²SCAN": -1.628, "PBEsol": -1.522, "LDA": -1.603, "one-shot HSE06": -1.551}, {"member": "ZrO2", "note": "Its record lists doubts. With the dopants in the middle, the bonds of a face's layer change by 0.61 Å, though the film passes our mark, so the values that count from it include that rearrangement. Its top is the polarisation's negative face.", "r²SCAN+rVV10": -1.404, "r²SCAN": -1.386, "PBEsol": -1.307, "LDA": -1.372, "one-shot HSE06": -1.349}], "agreement": {"margin": 0.03, "all methods": {"on_each_member's_sign": {"agree": 2, "disagree": 0}, "on_each_pair's_order": {"agree": 1, "disagree": 0}}, "r²SCAN against r²SCAN+rVV10": {"on_each_member's_sign": {"agree": 2, "disagree": 0}, "on_each_pair's_order": {"agree": 1, "disagree": 0}, "mean_difference": 0.025, "mean_absolute_difference_as_percent_of_the_mean_size": 1.6, "mean_absolute_difference_in_changes_between_members_as_percent_of_their_mean_size": 5.5}, "PBEsol against r²SCAN+rVV10": {"on_each_member's_sign": {"agree": 2, "disagree": 0}, "on_each_pair's_order": {"agree": 1, "disagree": 0}, "mean_difference": 0.117, "mean_absolute_difference_as_percent_of_the_mean_size": 7.7, "mean_absolute_difference_in_changes_between_members_as_percent_of_their_mean_size": 16.0}, "LDA against r²SCAN+rVV10": {"on_each_member's_sign": {"agree": 2, "disagree": 0}, "on_each_pair's_order": {"agree": 1, "disagree": 0}, "mean_difference": 0.0445, "mean_absolute_difference_as_percent_of_the_mean_size": 2.9, "mean_absolute_difference_in_changes_between_members_as_percent_of_their_mean_size": 9.8}, "one-shot HSE06 against r²SCAN+rVV10": {"on_each_member's_sign": {"agree": 2, "disagree": 0}, "on_each_pair's_order": {"agree": 1, "disagree": 0}, "mean_difference": 0.082, "mean_absolute_difference_as_percent_of_the_mean_size": 5.4, "mean_absolute_difference_in_changes_between_members_as_percent_of_their_mean_size": 21.1}}}, {"quantity": "the change in the top's vacuum level over the bottom's, with the dopants in the top layer, in eV", "methods_and_checks": ["Single points, in VASP unless another code is named, on r²SCAN+rVV10 structures that the learned potential PET-MAD searched, at 0 K with static nuclei. One-shot HSE06 is HSE06's energy and levels on r²SCAN+rVV10's orbitals, without self-consistency. Each member is in the lowest form that was found to keep its phase and its dopants' depth, and their sites in those needn't be alike. It hasn't been checked against measurements. A search with twice the effort, from another seed, found a lower form, by over 0.05 eV a cell, in 3 of 35 of the dopants' depths that keep their phase. The largest gain was 1.05 eV a cell, or 70% of their mean solution energy. With hydrogen on the faces, the levels depend on which of several nearly tied arrangements is lowest. In 33 of our first 94 watered films with several forms, those within 0.1 eV of each other differed by over 0.5 eV in the vacuum's step, and by up to 1.9 eV, or 30% of an ionisation energy. A doped film often has several nearly tied forms, and which is lowest can change the vacuum's step by 1 eV, or as much as its whole size."], "members": [{"member": "HfO2", "note": "Its record lists doubts. With the dopants in the middle, the bonds of a face's layer change by 0.61 Å, though the film passes our mark, so the values that count from it include that rearrangement. Its top is the polarisation's negative face.", "r²SCAN+rVV10": 1.07, "r²SCAN": 1.08, "PBEsol": 1.01, "LDA": 1.02}, {"member": "ZrO2", "note": "Its record lists doubts. With the dopants in the middle, the bonds of a face's layer change by 0.61 Å, though the film passes our mark, so the values that count from it include that rearrangement. Its top is the polarisation's negative face.", "r²SCAN+rVV10": 1.02, "r²SCAN": 1.03, "PBEsol": 0.97, "LDA": 0.98}], "agreement": {"margin": 0.05, "all methods": {"on_each_member's_sign": {"agree": 2, "disagree": 0}, "on_each_pair's_order": {"agree": 0, "disagree": 0, "too_close_to_tell": 1}}, "r²SCAN against r²SCAN+rVV10": {"on_each_member's_sign": {"agree": 2, "disagree": 0}, "on_each_pair's_order": {"agree": 0, "disagree": 0, "too_close_to_tell": 1}, "mean_difference": 0.01, "mean_absolute_difference_as_percent_of_the_mean_size": 1.0, "mean_absolute_difference_in_changes_between_members_as_percent_of_their_mean_size": 0.0}, "PBEsol against r²SCAN+rVV10": {"on_each_member's_sign": {"agree": 2, "disagree": 0}, "on_each_pair's_order": {"agree": 0, "disagree": 0, "too_close_to_tell": 1}, "mean_difference": -0.055, "mean_absolute_difference_as_percent_of_the_mean_size": 5.3, "mean_absolute_difference_in_changes_between_members_as_percent_of_their_mean_size": 20.0}, "LDA against r²SCAN+rVV10": {"on_each_member's_sign": {"agree": 2, "disagree": 0}, "on_each_pair's_order": {"agree": 0, "disagree": 0, "too_close_to_tell": 1}, "mean_difference": -0.045, "mean_absolute_difference_as_percent_of_the_mean_size": 4.3, "mean_absolute_difference_in_changes_between_members_as_percent_of_their_mean_size": 20.0}}}]}